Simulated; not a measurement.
{"step": "CHCC* → CH* + C2*", "face": "Co(0001)", "about": "Part of a network of reactions for the thermal atomic layer deposition of Co on itself. The slab was cut from the crystal at rev-vdW-DF2's lattice (a = 2.478, c = 4.003 Å), and is 6.0 Å thick, with its lowest 50% of atoms held. It's a magnet in rev-vdW-DF2, with up to 1.7 μB on an atom, and the learned potentials that proposed its structures take no spin. In rev-vdW-DF2's tests of this slab with Cl, CO and an adatom, a finer k-mesh than the energies' moved an energy of adsorption by up to 0.02 eV (1.2%), a wider cell (where the site was the same) by 0.01 eV (0.7%), and more held layers by 0.02 eV (0.9%), where the percentages are of those energies' mean size. r²SCAN+rVV10 makes the clean slab a stronger magnet than rev-vdW-DF2 does (1.80 μB an atom against 1.67), and can stand apart on it: counted from CH₄ and H₂, it puts a C atom 0.67 eV higher, against at most 0.13 on the pure metals without spin.", "method": "Plane-wave PAW DFT in our DFT code. rev-vdW-DF2 made the structures and vibrations, from starts that learned potentials proposed, and r²SCAN+rVV10, optB88-vdW and RPBE are single points on those structures. optB88-vdW is close kin to rev-vdW-DF2, so their agreement shows little, and RPBE has no dispersion, so it binds large fragments too weakly. A star marks what is adsorbed. Each fragment is alone in its cell on a clean face, where a film that grows is crowded and rough. Energies are electronic, with no zero-point energy unless they say so. The slab is Co64, with its lowest 32 atoms held, in a cell of 0.85 nm² by 22.5 Å, with a dipole correction. Its k-mesh is 2×2 shifted for structures and 3×3 shifted for energies, which are extrapolated from a Gaussian smearing of 0.2 eV. Each energy had a search for lower electronic states. rev-vdW-DF2's also tested for a magnet, and the other methods have spin only where it found one. Wavenumbers are with the slab held still, so by the reduced mass the stretch of a bond to one of its atoms is too low, by up to about half where that atom is much the lighter. Reactants and products are each at their lowest found, and apart, from runs that aren't among those timed here. Atoms count as bonded within 1.22 times the sum of their covalent radii plus 0.1 Å, and hollows of different stacking aren't told apart.", "search": "The learned potential PET-MAD began 18 scans and 40 guesses with the bonds half made, and refined the lowest, which it also tried at 24 other places. Another learned potential climbed from 32 copies of the lowest tops. DFT tried 2 of the lowest paths, and a lower one may exist. Moves between sites and conformers are taken to be faster than the step. One calculator jumped between all these structures, which is the likely cause of any warning on its trajectory's energy.", "known_errors": ["Against 15 barriers of small molecules on Ru, Rh, Ir and NiAl, derived from measurements (three are those of functionals that match molecular beams, one of them RPBE), the mean absolute error was 0.41 eV (46% of the mean size) in rev-vdW-DF2, 0.50 (55%) in r²SCAN+rVV10, 0.35 (39%) in optB88-vdW and 0.16 (18%) in RPBE. On average rev-vdW-DF2 put the 7 from the gas 0.56 eV (77%) too low, the 5 splittings on the surface 0.29 eV (31%) too low and the 3 recombinations 0.28 eV (22%) too high. In rev-vdW-DF2, 29 differences between them of over 0.2 eV (0.87 on average) were 58% off, and 86% had the right sign. So rev-vdW-DF2 missed our pass mark (0.2 eV and 25%, with differences under 50% off and 85% right in sign). RPBE met it. Trends between faces are barely tested. No measured case had a halogen, a precursor or a large ligand, or was on Mo or a silicide.", "A random 162 steps were searched again on PET-MAD alone, about three times as hard and from another seed. In rev-vdW-DF2 its top was over 0.1 eV lower (about 14% of a typical barrier) in 24, and that much higher in 11. Only 10 of the lower ones were converged saddles that lead to the products, and those were at most 0.5 eV lower.", "As a test of the program alone, VASP made r²SCAN+rVV10 single points on the same structures for 1099 steps of smaller fragments without spin. Its barriers differed from our DFT code's by a mean 0.004 eV (0.6% of their mean size), and by at most 0.03."], "outcome": "The top is a saddle that was converged on DFT's forces, with a negative curvature along its mode. DFT relaxations from its two sides gave the structures before and after it. Those could stop at 0.05 eV/Å, so either may be a shelf and no true minimum.", "top_above_the_reactants_eV": {"rev-vdW-DF2": 1.06, "r²SCAN+rVV10": 1.14, "optB88-vdW": 1.03, "RPBE": 1.09, "range": "0.11 eV, 10% of their mean size (0.11 eV without RPBE)"}, "reaction_energy_eV": {"rev-vdW-DF2": 0.15, "r²SCAN+rVV10": 0.31, "optB88-vdW": 0.1, "RPBE": 0.17, "range": "0.21 eV, 115% of their mean size (0.21 eV without RPBE)", "signs": "agree"}, "rates": {"about": "By transition-state theory, at kT/h over the highest in free energy of the top and the two sides, with no tunnelling, diffusion or count of equivalent paths. Where two fragments meet, a constant is per site, and is to be multiplied by both coverages. The adsorbate's atoms vibrate harmonically on a rigid slab, with imaginary modes and those under 50 cm⁻¹ raised to that, which understates the entropy of what is loosely bound.", "°C": [200, 300, 400], "forward": {"rev-vdW-DF2_zero_point_change_to_the_top_eV": -0.03, "rev-vdW-DF2_prefactor_over_the_top_at_300_°C_per_s": "3.9e+12", "log10_rate_constant_per_s": {"rev-vdW-DF2": [1.6, 3.6, 4.9], "r²SCAN+rVV10": [0.8, 2.8, 4.3], "optB88-vdW": [1.9, 3.8, 5.1], "RPBE": [1.3, 3.3, 4.7], "range": [1.1, 1.0, 0.8], "range_without_RPBE": [1.1, 1.0, 0.8]}}, "backward": {"rev-vdW-DF2_zero_point_change_to_the_top_eV": 0.0, "rev-vdW-DF2_prefactor_over_the_top_at_300_°C_per_s": "6.3e+12", "log10_rate_constant_per_s": {"rev-vdW-DF2": [3.1, 4.8, 6.0], "r²SCAN+rVV10": [3.9, 5.5, 6.6], "optB88-vdW": [2.9, 4.6, 5.9], "RPBE": [3.0, 4.7, 5.9], "range": [1.0, 0.9, 0.7], "range_without_RPBE": [1.0, 0.9, 0.7]}}}, "in_rev-vdW-DF2": {"apart": {"CHCC*": "C to 3 Co (×3)", "CH*": "C to 3 Co", "C2*": "C to 3 Co (×2)"}, "along_the_path": {"before": {"eV_against_the_top_on_the_structures_mesh": -1.04, "parting_C2–C3_Å": 1.4, "bonded": "C to 3 Co (×3)"}, "top": {"eV_against_the_top_on_the_structures_mesh": 0.0, "parting_C2–C3_Å": 2.19, "bonded": "C to 3 Co (×3)"}, "after": {"eV_against_the_top_on_the_structures_mesh": -0.72, "parting_C2–C3_Å": 2.87, "bonded": "C to 3 Co (×3)"}}, "at_the_top": {"bonds_to_the_slab_Å": {"C1–Co(s)": [1.87, 2.01, 2.02], "C2–Co(s)": [1.88, 1.93, 2.11], "C3–Co(s)": [1.78, 1.86, 2.22]}, "own_bonds_Å": {"C1–C2": 1.34, "C3–H4": 1.1}, "bader_charge_e": -1.35, "bader_charges_e": {"C1": -0.49, "C2": -0.46, "C3": -0.49, "H4": 0.1}, "work_function_eV": {"clean": 5.21, "with_it": 5.16}, "d_band_centre_of_the_bonded_atoms_when_clean_eV": -1.39, "moment_of_the_cell_μB": {"clean": 106.89, "with_it": 104.08}, "largest_move_of_a_slab_atom_Å": 0.27, "wavenumbers_cm-1": "221i 279 356 381 431 468 500 593 707 847 1383 3030", "structure_Å": "C1 0.00 0.00 1.31; C2 1.06 0.81 1.35; C3 3.09 -0.01 1.29; H4 3.11 -0.17 2.37; Co(s) -1.20 -0.81 0.12; Co(s) 1.39 -0.88 0.15; Co(s) -0.05 1.47 -0.07; Co(s) 2.48 1.41 0.26; Co(s) 3.87 -0.90 -0.04"}}, "run_times": ["a search for a fragment's poses with the learned potential PET-MAD (68 atoms): 266 s on 16 vCPUs (Intel Xeon).", "a search for a step's saddles with the learned potential PET-MAD (68 atoms): 417 s on 16 vCPUs (AMD EPYC).", "rev-vdW-DF2 search for a saddle and its ends in our DFT code, with the learned potential PET-MAD choosing the steps (68 atoms): 2,414 s on 16 vCPUs (Intel Xeon).", "rev-vdW-DF2 relaxation of a slab in our DFT code (64 atoms): 82 s on 16 vCPUs (Intel Xeon).", "rev-vdW-DF2 single point on a slab in our DFT code, with a search for lower electronic states, 3 runs (64 to 68 atoms): 138 to 294 s each on 16 vCPUs (Intel Xeon).", "r²SCAN+rVV10 single point on a slab in our DFT code, with a search for lower electronic states, 2 runs (64 to 68 atoms): 241 to 503 s each on 16 vCPUs (AMD EPYC, Intel Xeon).", "optB88-vdW single point on a slab in our DFT code, with a search for lower electronic states, 2 runs (64 to 68 atoms): 220 to 277 s each on 16 vCPUs (Intel Xeon).", "RPBE single point on a slab in our DFT code, with a search for lower electronic states, 2 runs (64 to 68 atoms): 124 to 157 s each on 16 vCPUs (AMD EPYC).", "searches for saddles and their ends with a learned potential, and not DFT (68 atoms): 10 s on one shared H100.", "rev-vdW-DF2 force constants of an adsorbate by finite differences in our DFT code (68 atoms): 864 s on 16 vCPUs (Intel Xeon)."]}